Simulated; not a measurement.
{"formula": "RbCu2VS4", "space_group": "Ama2", "property": "relaxed structure and ground state", "method": {"name": "r²SCAN", "program": "VASP 6.6.1", "in_general": "The crystal is relaxed with density functional theory in VASP, a plane-wave PAW code, using r²SCAN, a meta-GGA functional, with spin. DFT starts from a learned potential's guess (PET-MAD or PET-OMat) where that lies near the starting structure, and from the starting structure too where the guess goes far. A few collinear magnetic orders are tried wherever a moment survives, and the relaxation keeps the starting symmetry unless such an order lowers it. All this is at 0 K, for perfectly ordered crystals, without zero-point energy, spin–orbit coupling, a Hubbard U or long-range dispersion forces. VASP gives the energies, forces and stresses, and our own optimiser moves the atoms and the cell, with the stress corrected for the finite cutoff."}, "structure": {"cell": {"a": 7.409, "b": 18.427, "c": 5.393}, "sites": [["Rb", "4b", 0.25, 0.1825, 0], ["Cu", "4a", 0, 0, 0.2634], ["Cu", "4b", 0.25, 0.3962, 0.2467], ["V", "4b", 0.25, 0.3935, 0.7472], ["S", "4b", 0.25, 0.2995, 0.5098], ["S", "4b", 0.25, 0.4927, 0.5145], ["S", "8c", 0.0098, 0.3944, 0.9817]], "relaxed_in": "r²SCAN", "starting_structure": "a measured one from the Crystallography Open Database", "before_relaxation": {"space_group": "Ama2", "cell": {"a": 7.382, "b": 18.187, "c": 5.413}, "sites": [["Rb", "4b", 0.25, 0.1822, 0], ["Cu", "4a", 0, 0, 0.2703], ["Cu", "4b", 0.25, 0.3943, 0.2479], ["V", "4b", 0.25, 0.3911, 0.7486], ["S", "4b", 0.25, 0.296, 0.5118], ["S", "4b", 0.25, 0.4924, 0.5159], ["S", "8c", 0.0076, 0.3908, 0.9807]]}}, "values": {"volume_Å3_per_atom": 23.01, "density_g_per_cm3": 3.53, "formation_energy_eV_per_atom": -0.993, "cohesive_energy_eV_per_atom": 4.1, "band_gap_eV": 1.28, "least_direct_gap_eV": 1.4, "magnetic_order": "none"}, "measured": ["Measured at an unlisted temperature: a = 7.382 Å, b = 18.187 Å and c = 5.413 Å (Tillinski et al., Acta Crystallographica C, 2001; COD 2011900). The relaxed volume is 1.3% larger. In the measured cell, the relaxed fractional coordinates put every atom within 0.07 Å of its measured place."], "notes_on_the_results": {"notes": ["Relaxed RbCu₂VS₄: space group Ama2, 16 atoms in the primitive cell, 23.01 Å³ per atom, 3.53 g/cm³", "Neighbours: Rb has 9 S at 3.41 to 3.72 Å [2 more S at 4.29 Å]. Cu1 and Cu2 have 4 S at 2.28 to 2.29 Å and 2 V at 2.69 to 2.70 Å [CuS₄ tetrahedron, angles 102 to 118°]. V has 4 S (1 at 2.15, 2 at 2.18 and 1 at 2.22 Å) and 4 Cu (1 at 2.69 and 3 at 2.70 Å) [VS₄ tetrahedron]. S1 has 1 V at 2.15 Å, 1 Cu at 2.28 Å (V–S–Cu 75°) and 4 Rb (1 at 3.41, 1 at 3.49 and 2 at 3.72 Å). S2 has 1 V at 2.22 Å, 3 Cu at 2.29 Å and 1 Rb at 3.50 Å. S3 has 1 V at 2.18 Å, 2 Cu at 2.28 Å and 2 Rb at 3.53 and 3.68 Å. The shortest Cu–Cu distance is 3.70 Å.", "Formation energy: −0.993 eV per atom, from bcc Rb (space group Im-3m), fcc Cu (space group Fm-3m), bcc V (space group Im-3m) and orthorhombic S₈ (space group Fddd).", "Magnetism: no moments survive from a start with parallel spins.", "Band gap (r²SCAN): 1.28 eV, indirect, from the zone-boundary point k = (0, 0.5, 0.5) to Γ. The least direct gap is 1.40 eV, at the zone-boundary point k = (0, 0.5, 0.5). Here k is in the reciprocal axes of the conventional cell."]}, "run_times": {"this_calculation": ["VASP, r²SCAN single point, 2 runs (16 atoms): 5.6 min (20 k-points, spin-polarised, light settings) and 12 min (60 k-points) on 4 vCPUs (AMD EPYC).", "The learned potential PET-OMat, finite-difference Hessian to precondition DFT's relaxation (16 atoms): 12 s on 4 vCPUs (AMD EPYC).", "VASP, r²SCAN relaxation (16 atoms, 20 k-points, 4 steps): 6.5 min on 16 vCPUs (Intel Xeon).", "VASP, r²SCAN single point with band energies (16 atoms, 36 k-points, bands at 93 k-points): 9.2 min on 16 vCPUs (Intel Xeon).", "Together these used 5.4 vCPU-hours."]}}